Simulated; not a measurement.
{"material": "amorphous SiO₂/largely crystalline HfO₂ with an oxide layer of 75% Zr and 25% Gd", "family": "dipole layers between amorphous silica and largely crystalline hafnia", "design": {"dopant": "Gd", "codopant": "Zr", "share": 75}, "added_cations_1e14_per_cm2": {"Gd": 1.81, "Zr": 5.44}, "method": "Learned potentials made this structure. NEP89 quenched the two films, and PET-MAD relaxed them, and then, with every mass set to 25 u, melted the middle of the stack at 5000 K, held it at 3200 K for 4.5 ps, cooled it to 1400 K in 9 ps and then to 100 K, and relaxed it. r²SCAN in VASP at 420 eV (PAW, Γ point, dipole correction) then relaxed it for up to 12 steps, towards 0.12 eV/Å. Atoms tagged 0 stayed where the potentials put them, and those tagged 2 moved as one body. A threshold shift is the vacuum step of a blank, which is the same stack with a layer of HfO₂, less this stack's. The learned potential is poor for open 4f shells, so it melted Y in place of Gd, and only the DFT relaxation tells the two apart. There Gd is trivalent, with its 4f electrons held in the core, so their levels are left out of the gap. Our DFT code has no PAW file of Eu, Gd or Yb with 4f in the core, so VASP calculated these cells. The undoped ones are our DFT code's.", "check_against_measurements": "This method missed its check: for six elements, differences between mean shifts were 0.32 V off, where 0.25 was allowed and predicting no change gives 0.44. That supports a large change's direction, and not its size. The other quantities are unchecked. Measured with Gd alone, in other stacks: about −0.35 V from a cap of unknown dose, though +0.11 V without the gate's silicon overlayer (Caraveo-Frescas et al., Applied Physics Letters, 2012). No measured shift was compared for Zr.", "limits": "There is no silicon channel, gate metal or fixed charge, and the layer was put at the interface by hand. The potentials have no explicit long-range electrostatics. PET-MAD's energies favour large dipoles more than r²SCAN's do, so it probably exaggerates differences between layers. The slab's free faces can set its gap. The melt's height is fixed by an assumed volume for each oxide, which the added thickness mostly repeats.", "note": "This is one small glass. Its step scatters from glass to glass by 0.6 to 1.2 V, depending on the layer, so only the mean of many is a prediction. A state's shares are of its weight inside VASP's PAW spheres, and another division would give other shares.", "zero_of_the_shifts": "The blank only adds HfO₂ to HfO₂, which should shift nothing, yet its vacuum step lies 0.26 ± 0.05 V from that of the stack with no layer, for an unknown cause. So the zero of these shifts is unsure by about that much, and those from the blank were mostly more negative than the measured ones. This layer's mean shift is negative from the blank and positive from the stack with no layer, so the calculation doesn't show which way it moves a threshold.", "threshold_shift_of_all_cells_V": {"mean": -0.094, "standard_error": 0.072, "cells": 128, "mean_from_the_stack_with_no_layer": 0.171}, "r2SCAN": {"vacuum_step_hafnia_less_silica_eV": 0.109, "slab_gap_eV": 3.989, "highest_filled_state_shares": {"Si": 0.0, "O": 0.94, "Hf": 0.06, "Zr": 0.0, "Gd": 0.0}, "lowest_empty_state_shares": {"Si": 0.01, "O": 0.1, "Hf": 0.37, "Zr": 0.43, "Gd": 0.09}, "threshold_shift_V": -2.251, "largest_force_left_eV_per_angstrom": 0.056, "dopants": {"Gd": {"effective_coordination_number": 6.74, "oxygen_bond_angstrom": 2.37, "share_of_its_oxygens_on_Si": 0.47, "share_of_its_oxygens_on_Hf": 0.47}, "Zr": {"effective_coordination_number": 5.32, "oxygen_bond_angstrom": 2.077, "share_of_its_oxygens_on_Si": 0.44, "share_of_its_oxygens_on_Hf": 0.52}}, "Si_O_Si_bridges": 39, "oxygens_on_one_Si": 17, "O_O_bonds": 0}, "structure_from_the_learned_potentials": {"cell_angstrom": [10.5, 10.5, 29.0], "elements": "Si Si O O O Si O Si Si O O Si O O Si O O O O O O Si O O Si Si Si Si O O O Si O O O O Si O Si O O O O O Si O O O Si O O Si O Si O O Si O O O Si O Si O O O O O Si O Si O Hf O Hf O O O O O O O O O Hf Hf Hf Hf O O O O O O O Hf Hf Hf O O O O O Hf Hf O O O O Hf O Hf O O O Hf O Hf Hf O Hf O O Hf O O O O Hf Hf Hf O Hf O O O O O Hf O Hf O O O Zr O O Zr Zr O O O O O O O Gd O Zr O Zr Zr Gd O O O O", "tags": "11010011101110000100101101000010011000100000001101111100010111110011101111111111112121212122211211222122222122221212212212121221212111212111122211111111111111111111111", "positions_angstrom": [[9.887, 4.049, 12.4], [5.726, 7.523, 9.377], [6.332, 1.3, 5.057], [3.481, 4.316, 11.574], [5.314, 8.679, 8.264], [4.929, 1.329, 5.91], [4.552, 1.922, 11.475], [7.56, 3.497, 10.323], [1.768, 9.981, 13.231], [9.841, 3.925, 6.784], [6.074, 3.975, 10.822], [8.582, 1.008, 11.499], [0.816, 3.824, 11.321], [1.359, 10.039, 5.303], [8.41, 9.022, 7.251], [3.289, 8.158, 5.484], [5.456, 6.79, 6.28], [7.592, 1.88, 10.544], [3.045, 9.826, 7.496], [9.927, 9.384, 6.822], [4.472, 6.607, 9.874], [8.284, 3.799, 7.245], [2.178, 1.678, 10.408], [6.528, 2.029, 15.576], [10.483, 0.13, 5.948], [9.808, 7.536, 15.383], [7.74, 1.018, 5.831], [6.879, 6.454, 6.974], [4.402, 2.863, 5.99], [0.426, 1.409, 6.818], [2.965, 10.42, 12.184], [3.821, 6.833, 6.263], [3.861, 0.31, 5.22], [8.237, 1.086, 13.09], [5.688, 2.808, 20.234], [8.003, 7.577, 6.646], [0.567, 2.962, 7.21], [3.082, 6.84, 7.741], [0.756, 2.383, 10.31], [7.867, 2.301, 6.818], [8.279, 9.181, 8.843], [9.19, 0.723, 5.077], [6.716, 6.516, 8.594], [3.444, 5.372, 5.636], [4.472, 10.071, 8.27], [1.948, 3.514, 6.635], [10.081, 1.503, 10.978], [4.143, 10.476, 9.798], [2.856, 9.693, 5.866], [8.666, 4.09, 11.361], [5.156, 3.599, 13.401], [3.445, 5.805, 8.889], [6.613, 8.122, 10.584], [9.429, 4.174, 18.852], [8.104, 3.951, 8.837], [0.556, 2.949, 8.828], [3.469, 4.04, 6.586], [4.158, 7.843, 15.769], [7.447, 10.14, 6.613], [6.859, 7.138, 15.491], [4.862, 3.47, 11.825], [1.447, 0.718, 14.183], [2.091, 5.026, 11.213], [1.666, 6.317, 12.003], [3.98, 4.497, 8.091], [5.157, 0.792, 7.444], [2.103, 5.352, 9.642], [8.326, 9.923, 11.322], [3.466, 0.849, 10.973], [7.414, 4.981, 6.549], [8.163, 8.625, 10.365], [9.236, 7.548, 10.902], [7.584, 7.076, 19.783], [6.05, 5.482, 20.224], [5.925, 0.924, 17.21], [5.838, 7.988, 20.308], [5.99, 9.697, 16.096], [10.035, 8.745, 16.377], [7.569, 8.555, 18.176], [5.662, 4.489, 16.378], [6.709, 6.229, 18.0], [1.955, 2.098, 18.043], [2.4, 9.712, 23.935], [4.573, 0.047, 18.621], [2.398, 3.028, 22.409], [2.275, 4.268, 18.081], [5.897, 8.277, 22.415], [8.909, 9.983, 17.633], [4.148, 6.874, 21.929], [2.407, 0.303, 20.065], [9.399, 9.708, 23.94], [7.647, 9.396, 22.122], [2.397, 1.652, 23.882], [9.367, 8.079, 20.266], [4.806, 2.528, 17.886], [4.15, 0.363, 23.507], [2.826, 9.358, 18.736], [1.893, 1.386, 16.054], [2.398, 6.903, 23.884], [0.648, 9.396, 22.119], [0.651, 6.875, 21.928], [2.4, 9.888, 16.785], [0.648, 4.146, 22.117], [5.898, 3.029, 22.409], [7.649, 0.362, 23.508], [2.396, 4.461, 23.936], [7.646, 6.876, 21.929], [1.841, 5.485, 19.585], [4.147, 1.625, 21.925], [7.648, 5.612, 23.508], [0.65, 1.624, 21.924], [9.398, 3.028, 22.409], [10.381, 0.185, 18.74], [5.899, 4.457, 23.938], [2.647, 3.298, 15.766], [4.148, 5.612, 23.51], [7.649, 1.624, 21.925], [5.851, 7.89, 17.049], [0.649, 5.612, 23.507], [9.399, 6.899, 23.882], [0.81, 1.588, 19.741], [4.148, 4.146, 22.121], [2.478, 8.002, 20.334], [9.398, 8.278, 22.413], [2.507, 8.872, 14.18], [4.151, 9.398, 22.118], [9.398, 1.648, 23.878], [0.011, 2.195, 15.928], [2.399, 8.279, 22.412], [4.028, 1.701, 19.767], [0.649, 0.363, 23.505], [1.344, 7.935, 18.116], [4.285, 6.572, 19.914], [9.357, 5.685, 19.506], [5.898, 9.706, 23.943], [7.572, 0.894, 18.148], [9.399, 4.459, 23.936], [2.462, 2.94, 20.253], [5.97, 4.142, 18.706], [9.027, 7.907, 13.982], [0.617, 7.01, 19.777], [5.899, 1.646, 23.876], [7.649, 4.146, 22.119], [5.895, 6.898, 23.884], [10.477, 7.364, 12.482], [4.156, 7.806, 18.297], [9.404, 6.207, 16.207], [4.306, 9.672, 14.748], [7.483, 5.377, 16.209], [0.568, 9.266, 12.455], [10.091, 2.899, 13.456], [8.506, 4.001, 15.202], [2.037, 5.701, 16.62], [0.158, 4.179, 17.776], [4.032, 1.102, 15.481], [10.031, 5.416, 13.179], [7.53, 9.528, 14.118], [8.52, 0.174, 15.713], [2.151, 7.687, 16.176], [7.988, 3.99, 18.073], [8.751, 2.034, 14.913], [4.746, 3.099, 15.292], [0.296, 4.512, 15.457], [4.117, 4.985, 18.601], [9.749, 3.018, 19.979], [0.758, 7.086, 14.731], [5.585, 9.578, 13.365]]}, "structure_after_r2SCAN": {"cell_angstrom": [10.5, 10.5, 29.0], "elements": "Si Si O O O Si O Si Si O O Si O O Si O O O O O O Si O O Si Si Si Si O O O Si O O O O Si O Si O O O O O Si O O O Si O O Si O Si O O Si O O O Si O Si O O O O O Si O Si O Hf O Hf O O O O O O O O O Hf Hf Hf Hf O O O O O O O Hf Hf Hf O O O O O Hf Hf O O O O Hf O Hf O O O Hf O Hf Hf O Hf O O Hf O O O O Hf Hf Hf O Hf O O O O O Hf O Hf O O O Zr O O Zr Zr O O O O O O O Gd O Zr O Zr Zr Gd O O O O", "tags": "11010011101110000100101101000010011000100000001101111100010111110011101111111111112121212122211211222122222122221212212212121221212111212111122211111111111111111111111", "positions_angstrom": [[9.946, 4.238, 12.365], [5.764, 7.544, 9.395], [6.332, 1.3, 5.057], [3.526, 4.389, 11.538], [5.314, 8.679, 8.264], [4.929, 1.329, 5.91], [4.668, 2.05, 11.397], [7.603, 3.576, 10.339], [1.872, 10.228, 13.229], [9.841, 3.925, 6.784], [6.126, 4.105, 10.774], [8.656, 1.112, 11.531], [0.86, 3.945, 11.289], [1.359, 10.039, 5.303], [8.41, 9.022, 7.251], [3.289, 8.158, 5.484], [5.456, 6.79, 6.28], [7.647, 1.969, 10.583], [3.045, 9.826, 7.496], [9.927, 9.384, 6.822], [4.499, 6.632, 9.871], [8.284, 3.799, 7.245], [2.257, 1.802, 10.409], [6.746, 2.413, 15.547], [10.483, 0.13, 5.948], [10.042, 7.854, 15.328], [7.74, 1.018, 5.831], [6.879, 6.454, 6.974], [4.402, 2.863, 5.99], [0.426, 1.409, 6.818], [3.103, 10.6, 12.203], [3.821, 6.833, 6.263], [3.861, 0.31, 5.22], [8.38, 1.259, 13.114], [5.907, 3.345, 20.117], [8.003, 7.577, 6.646], [0.567, 2.962, 7.21], [3.082, 6.84, 7.741], [0.816, 2.469, 10.33], [7.867, 2.301, 6.818], [8.279, 9.181, 8.843], [9.19, 0.723, 5.077], [6.716, 6.516, 8.594], [3.444, 5.372, 5.636], [4.472, 10.071, 8.27], [1.948, 3.514, 6.635], [10.153, 1.581, 10.991], [4.158, 10.531, 9.782], [2.856, 9.693, 5.866], [8.713, 4.209, 11.343], [5.275, 3.793, 13.338], [3.475, 5.822, 8.892], [6.658, 8.158, 10.59], [9.643, 4.66, 18.78], [8.104, 3.951, 8.837], [0.556, 2.949, 8.828], [3.469, 4.04, 6.586], [4.356, 8.212, 15.697], [7.447, 10.14, 6.613], [7.066, 7.585, 15.366], [4.934, 3.596, 11.788], [1.623, 1.004, 14.155], [2.146, 5.123, 11.211], [1.798, 6.442, 11.993], [3.98, 4.497, 8.091], [5.157, 0.792, 7.444], [2.119, 5.414, 9.633], [8.354, 10.035, 11.321], [3.564, 0.978, 10.95], [7.414, 4.981, 6.549], [8.2, 8.711, 10.396], [9.332, 7.686, 10.904], [7.832, 7.567, 19.658], [6.312, 6.011, 20.109], [6.198, 1.327, 17.179], [6.105, 8.518, 20.164], [6.109, 10.111, 16.057], [10.343, 9.108, 16.252], [7.817, 8.944, 18.015], [5.868, 4.928, 16.256], [6.897, 6.669, 17.872], [2.229, 2.568, 17.941], [2.646, 10.304, 23.798], [4.8, 0.544, 18.564], [2.644, 3.62, 22.273], [2.492, 4.745, 18.134], [6.144, 8.869, 22.278], [9.192, 10.354, 17.59], [4.394, 7.466, 21.792], [2.642, 0.837, 19.967], [9.646, 10.3, 23.803], [7.894, 9.988, 21.986], [2.644, 2.244, 23.745], [9.602, 8.634, 20.1], [5.084, 2.988, 17.768], [4.396, 0.955, 23.37], [3.052, 9.864, 18.646], [2.075, 1.782, 15.996], [2.645, 7.494, 23.748], [0.894, 9.987, 21.982], [0.897, 7.467, 21.791], [2.655, 10.319, 16.686], [0.894, 4.738, 21.98], [6.144, 3.621, 22.273], [7.896, 0.953, 23.371], [2.642, 5.052, 23.799], [7.893, 7.468, 21.792], [2.011, 5.982, 19.546], [4.393, 2.216, 21.789], [7.895, 6.204, 23.371], [0.897, 2.216, 21.787], [9.645, 3.62, 22.272], [10.704, 0.664, 18.594], [6.146, 5.049, 23.802], [2.776, 3.667, 15.545], [4.394, 6.204, 23.374], [7.896, 2.216, 21.788], [6.036, 8.288, 16.943], [0.895, 6.203, 23.37], [9.645, 7.491, 23.746], [1.05, 2.083, 19.63], [4.395, 4.738, 21.985], [2.709, 8.543, 20.219], [9.645, 8.87, 22.277], [2.612, 9.142, 14.197], [4.398, 9.99, 21.981], [9.645, 2.24, 23.741], [0.177, 2.508, 15.921], [2.646, 8.87, 22.276], [4.267, 2.203, 19.664], [0.896, 0.955, 23.369], [1.582, 8.407, 18.039], [4.576, 7.11, 19.828], [9.589, 6.193, 19.393], [6.144, 10.298, 23.807], [7.85, 1.238, 18.111], [9.645, 5.05, 23.8], [2.704, 3.48, 20.105], [6.179, 4.646, 18.6], [9.239, 8.156, 13.93], [0.838, 7.53, 19.695], [6.146, 2.238, 23.74], [7.895, 4.738, 21.983], [6.142, 7.489, 23.748], [10.636, 7.569, 12.451], [4.38, 8.317, 18.213], [9.599, 6.58, 16.212], [4.402, 10.082, 14.725], [7.694, 5.778, 16.09], [0.702, 9.501, 12.415], [10.2, 3.106, 13.422], [8.716, 4.338, 15.179], [2.28, 6.09, 16.609], [0.392, 4.58, 17.73], [4.225, 1.515, 15.463], [10.093, 5.64, 13.072], [7.637, 9.723, 14.166], [8.684, 0.467, 15.715], [2.343, 8.053, 16.125], [8.202, 4.464, 18.005], [8.899, 2.336, 14.91], [4.901, 3.475, 15.278], [0.542, 4.84, 15.424], [4.338, 5.495, 18.552], [9.978, 3.529, 19.924], [0.947, 7.289, 14.664], [5.689, 9.935, 13.356]]}, "run_times": ["melt and quench of 2 cells with the learned potential PET-MAD, 64 runs (167 atoms): 2,199 to 8,080 s each on 4 vCPUs (AMD EPYC, Intel Xeon).", "r²SCAN relaxation in VASP, 128 runs (167 atoms): 835 to 5,429 s each on 16 vCPUs (AMD EPYC, Intel Xeon).", "HSE06 single point in VASP, 4 runs (167 atoms): 1,705 to 3,071 s each on 16 vCPUs (AMD EPYC, Intel Xeon)."]}